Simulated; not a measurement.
{"formula": "Sr3TiMo2O9", "space_group": "C2", "property": "band gap and magnetic moments under pressure", "method": {"name": "r²SCAN+U (U = 1.4 eV on Ti and 2.7 eV on Mo), from cells of slightly less and more volume with the shape and atoms relaxed, at 0 K", "program": "dft", "known_error": "In our tests of r²SCAN on nine mostly stiff crystals without moments, the gap's dE/d ln V was on average 1.0 eV from the measured one and its dE/dP 7 meV per GPa, though a soft crystal's error per GPa can be many times that, and those tests say nothing of a magnet's slopes."}, "notes": ["The remaining notes are on the crystal's structure and ground state.", "The gap in r²SCAN+U may be too narrow, but a U on Mo or W can also open a gap in a crystal that is really a metal.", "r²SCAN+U can choose the wrong magnetic order, or give one to a crystal that really has none.", "With a U, an order of the d orbitals can distort a crystal far more than it really does."], "structure": {"cell": {"a": 9.69, "b": 5.657, "c": 6.905, "beta": 90.84}, "sites": [["Sr", "2a", 0, 0, 0], ["Sr", "4c", 0.1676, 0.4997, 0.6628], ["Ti", "2b", 0, 0.0013, 0.5], ["Mo", "4c", 0.1659, 0.4995, 0.1687], ["O", "2a", 0, 0.5075, 0], ["O", "4c", 0.0793, 0.2364, 0.336], ["O", "4c", 0.0807, 0.746, 0.3377], ["O", "4c", 0.1675, 0.9919, 0.6615], ["O", "4c", 0.2479, 0.2588, 0.9975]], "relaxed_in": "r²SCAN+U (U = 1.4 eV on Ti and 2.7 eV on Mo)", "starting_structure": "a guess, made by putting other elements into another crystal's structure, and relaxing or resizing it with learned potentials"}, "values": {"gap_slope_with_pressure_meV_per_GPa": -10.0, "gap_slope_with_log_volume_eV": 1.81, "least_direct_gap_slope_with_log_volume_eV": 1.42, "log_moment_slope_with_log_volume": 0.48, "hydrostatic_bulk_modulus_GPa": 180}, "ground_state": {"method": "r²SCAN+U", "program": "dft", "energy_above_hull_meV_per_atom": 9, "band_gap_eV": 1.08, "magnetic_order": "antiferromagnetic"}, "notes_on_the_results": {"notes": ["With 2% less and more volume (steps of 0.02 in ln V), and the shape and atoms relaxed, in the same magnetic order, the pressure changes by +3.77 and −3.44 GPa, which is a bulk modulus of 180 GPa. Each 1% of volume changes a by 0.33%, b by 0.34% and c by 0.33%, and the angles too.", "The r²SCAN+U gap changes by −37 meV when squeezed and by +35 meV when stretched, so dE/d ln V is 1.81 eV and dE/dP is −10.0 meV per GPa.", "The least direct gap changes by −29 meV when squeezed and by +28 meV when stretched, so its dE/d ln V is 1.42 eV and its dE/dP is −7.9 meV per GPa.", "The integral of the spin density's size, which is 0.25 μB per atom, changes by −0.97% when squeezed and by +0.94% when stretched, so d ln m/d ln V is 0.48.", "The remaining notes are on the crystal's structure and ground state.", "The crystal's relaxation began in space group P-3m1 with 15 atoms in the primitive cell, and didn't keep that symmetry."]}, "run_times": {"this_property": ["r²SCAN+U relaxation in a fixed cell, 7 runs (30 atoms, 108 k-points, spin-polarised): from 73 s (1 step) to 4.1 min (6 steps) on 16 vCPUs (AMD EPYC), summing to 19 min.", "r²SCAN+U single point with band energies, 3 runs (30 atoms, 108 k-points, bands at 54 k-points, spin-polarised): 81 to 97 s each on 16 vCPUs, summing to 4.5 min.", "Together these used 6.3 vCPU-hours."]}}